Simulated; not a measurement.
{"formula": "NbGa2Al", "space_group": "I-4m2", "property": "surface energy and work function", "of": {"face": "(0 0 1)", "terminations": ["NbGa, with GaAl at 2.17 Å beneath it as cut", "GaAl, with NbGa at 2.17 Å beneath it as cut"]}, "method": {"name": "r²SCAN on a slab", "program": "dft", "known_error": "In our r²SCAN tests, work functions were 0.2 eV too low on average and up to 0.7 (37 faces of 16 crystals), and five elements' mean surface energies within 21% of measurement; compounds' are untested."}, "notes": ["The surface stress is rough: in our test on one face of a metal, it went from 0.8 to 1.9 N/m with the mesh and the thickness.", "The cut breaks 13.9 Ga–Al (2.89 Å), 13.9 Ga–Ga (2.89 Å), 13.9 Nb–Al (2.89 Å) and 13.9 Nb–Ga (2.89 Å) bonds per nm², for the two new faces together.", "The slab's two sides differ, so its energy and stress are their means, and any pair of numbers is in the order of the terminations.", "The slab is bare and stoichiometric. A learned potential (PET-OMat) chose its cut and starting positions, from which r²SCAN relaxed it, with its middle held. A reconstruction may have been missed, and no other thickness was tried."], "structure": {"cell": {"a": 3.796, "c": 8.698}, "sites": [["Nb", "2a", 0, 0, 0], ["Ga", "2b", 0, 0, 0.5], ["Ga", "2c", 0, 0.5, 0.25], ["Al", "2d", 0, 0.5, 0.75]], "relaxed_in": "r²SCAN", "starting_structure": "a calculated one from the Alexandria database", "slab": {"atoms": 16, "thickness_A": 17.4, "surface_cell": {"a": 3.8, "b": 3.8, "gamma": 90.0}}}, "values": {"mean_surface_energy_J_per_m2": 1.76, "work_function_eV": [4.39, 4.32], "mean_tensile_surface_stress_averaged_over_directions_N_per_m": 2.7, "outer_atoms_move_out_from_slab_middle_A": [{"Nb": -0.05, "Ga": 0.34}, {"Ga": 0.07, "Al": -0.01}]}, "ground_state": {"method": "r²SCAN", "program": "dft", "energy_above_hull_meV_per_atom": 0, "magnetic_order": "none"}, "run_times": {"this_property": ["The learned potential PET-OMat, first guess at the structure, which DFT may not use (4 atoms): 8 s on 4 vCPUs (AMD EPYC).", "The learned potential PET-OMat, screening and relaxations of candidate slabs, 3 runs (at most 112 atoms): from 17 s (1 face) to 60 s (13 faces) on 16 vCPUs, summing to 1.9 min.", "r²SCAN relaxation in a fixed cell, 4 runs (cell with vacuum): from 16 s (16 atoms, 100 k-points, 6 steps) to 56 s (32 atoms, 40 k-points, 6 steps) on 16 vCPUs (AMD EPYC), summing to 2.4 min.", "r²SCAN single point, 5 runs: from 20 s (16 atoms, 225 k-points, cell with vacuum) to 98 s (32 atoms, 88 k-points, cell with vacuum) on 16 vCPUs (AMD EPYC), summing to 3.6 min.", "r²SCAN single point, 3 runs (4 atoms): from 14 s (15×15×15 k-mesh) to 77 s (3,509 k-points) on 4 vCPUs, summing to 2.0 min.", "Together these used 2.2 vCPU-hours.", "These runs were for 4 cuts of its faces together."]}}